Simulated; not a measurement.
{"material": "amorphous Si₅₆Ge₂₃Na₂₁ oxide", "nominal_atomic_percent": {"Ge": 8.57, "Na": 7.82, "O": 62.76, "Si": 20.86}, "how_its_cells_were_made": "The learned potential PET-MAD-S 1.6 cooled 6 melts of about 101 atoms (starting temperature 4100 to 4400 K) at 89 to 96 K/ps, with its pressure corrected to DFT's, to 45% of their starting temperature, and then to 300 K in a few ps. VASP, in r²SCAN+rVV10 without spin, then relaxed each glass's atoms and volume at 0 K. Springs kept the hot anions from pairing. So fast a quench leaves more disorder than a real glass has, and the composition may really crystallise or unmix.", "cell": "Number 4 of 6. One cell's values scatter about the glass's.", "atoms_in_the_cell": {"Ge": 9, "Na": 8, "O": 64, "Si": 21}, "structure": {"method": "A learned potential's quench, last relaxed in r²SCAN+rVV10 by our DFT code.", "cubic_cell_side_angstrom": 11.26, "positions_angstrom": {"Ge": [[10.93, 6.25, 11.0], [7.21, 6.6, 7.06], [6.8, 8.48, 2.9], [1.74, 10.09, 2.39], [1.7, 2.72, 3.25], [2.3, 8.65, 6.94], [9.86, 7.39, 8.34], [5.65, 5.19, 11.16], [2.04, 1.43, 0.64]], "Na": [[9.26, 1.05, 6.07], [5.21, 1.2, 8.95], [2.56, 2.83, 7.23], [2.05, 4.57, 10.13], [9.58, 3.64, 0.44], [7.41, 3.42, 5.74], [10.22, 4.23, 8.12], [2.32, 8.75, 10.33]], "O": [[5.4, 10.49, 8.1], [0.25, 10.06, 3.48], [8.36, 7.85, 3.18], [9.24, 2.88, 4.76], [6.17, 6.29, 9.83], [9.23, 1.99, 2.23], [8.47, 2.76, 7.59], [10.54, 4.13, 2.65], [4.36, 8.22, 9.14], [9.95, 2.07, 9.66], [11.17, 10.85, 6.01], [2.37, 0.67, 6.0], [7.32, 1.96, 9.97], [7.96, 11.08, 1.39], [1.2, 1.61, 10.37], [3.78, 5.59, 3.71], [5.12, 0.06, 2.35], [4.8, 3.16, 7.97], [4.23, 5.87, 7.98], [5.71, 10.73, 11.17], [5.49, 7.47, 3.37], [10.12, 6.32, 1.32], [9.91, 8.72, 5.15], [6.79, 2.12, 1.26], [1.36, 4.63, 7.9], [5.51, 5.55, 1.61], [6.78, 8.76, 1.17], [6.59, 9.83, 3.99], [6.34, 5.11, 6.75], [3.72, 1.1, 0.27], [3.9, 4.33, 5.91], [10.87, 4.72, 10.28], [6.35, 8.04, 7.4], [10.43, 7.58, 9.98], [0.21, 1.93, 3.65], [3.98, 8.75, 6.59], [7.13, 1.07, 3.64], [3.05, 1.71, 3.65], [10.9, 6.55, 7.19], [8.48, 6.32, 8.25], [8.16, 9.83, 10.37], [3.26, 9.95, 1.09], [8.1, 6.81, 5.57], [3.93, 5.85, 10.61], [1.77, 4.03, 4.37], [1.88, 2.97, 1.5], [1.15, 0.26, 1.54], [9.45, 9.08, 8.08], [7.41, 4.38, 0.01], [2.83, 10.35, 3.79], [1.3, 8.69, 5.52], [1.99, 6.15, 5.78], [1.78, 10.11, 7.83], [0.59, 1.2, 7.94], [3.4, 7.17, 1.74], [1.39, 6.64, 0.04], [5.18, 3.45, 10.87], [4.84, 0.37, 4.94], [8.57, 0.26, 8.37], [10.66, 10.82, 9.74], [10.21, 6.33, 4.05], [1.12, 6.07, 2.6], [1.19, 8.58, 1.66], [1.87, 7.38, 8.06]], "Si": [[8.5, 1.84, 8.84], [6.69, 2.93, 11.13], [5.89, 11.26, 3.76], [5.08, 9.01, 7.82], [1.81, 7.11, 1.55], [1.17, 0.05, 6.93], [4.56, 6.42, 2.57], [4.84, 4.55, 7.25], [11.23, 1.08, 9.48], [10.06, 2.76, 3.45], [7.17, 10.11, 0.35], [4.44, 11.02, 0.91], [7.8, 1.25, 2.15], [1.24, 6.06, 7.25], [9.14, 7.44, 4.53], [9.19, 10.25, 9.18], [10.79, 5.73, 2.68], [0.03, 9.55, 4.96], [2.87, 5.09, 4.92], [4.62, 6.62, 9.36], [3.24, 0.41, 4.61]]}}, "density": {"method": "The volume that VASP's r²SCAN+rVV10 gave after the learned potential's quench.", "known_error": "It was 4% from the measured density (root mean square) in 45 oxide glasses and dense films.", "g_per_cm3": 2.85}, "thermal_conductivity": {"method": "Calculated by the harmonic theory of Allen and Feldman, in r²SCAN+rVV10 without spin, by our plane-wave PAW DFT code. That relaxed the cell's atoms again at its volume, to 0.003 eV/Å, and found its force constants by perturbation theory, at 500 eV and Γ. They were interpolated to 4×4×4 wavevectors, with the long-ranged forces of the Born charges. A mode's diffusivity sums its couplings to the others by the heat flux, and we gave that sum's delta function a Gaussian's standard deviation of 1.3 meV, which is four spacings of the lower half of the modes. The modes have Bose–Einstein statistics, and the structure is frozen at every temperature. Anharmonicity, the long free paths of sound waves, any electrons' heat and a film's interfaces are left out.", "known_error": "It usually reads low, and it failed its check on films. For about 55 bulk oxide glasses at room temperature, it gave a median 0.8 of the measured value, and 0.65 to 1.1 for eight in ten. About a quarter of those were measured as diffusivities, which we multiplied by our own heat capacities. For 19 oxide and nitride films the median was 0.8 too, but that range was 0.5 to 1.6, and it predicted the changes between one laboratory's films no better than assuming none. In–Zn and In–Ga–Zn oxides read 0.45 to 0.75, and no oxide of Hf or Zr could be checked. Other temperatures are nearly unchecked, and the cold values can be much lower still, as Si₃N₄'s was at 100 K.", "at_300_k_w_per_m_k": 0.732, "along_x_y_and_z_at_300_k_w_per_m_k": [0.819, 0.663, 0.713], "by_temperature_w_per_m_k": {"100 K": 0.424, "150 K": 0.554, "200 K": 0.635, "250 K": 0.691, "300 K": 0.732, "400 K": 0.788, "500 K": 0.823, "600 K": 0.846}}, "dielectric_response": {"method": "Perturbation theory in r²SCAN+rVV10 by our DFT code, on a shifted 2×2×2 mesh, with the ions' part from the harmonic modes at Γ. One soft mode can dominate that part in a cell.", "known_error": "These weren't themselves checked against measurements. In 356 oxide cells both constants were a median 2% above those of a method in VASP, whose static constant erred by about 25% against measured oxides. That one was 1.6 to 1.8 times too high for five of nine films with much La or Zr, and only 0.4 to 0.6 of the four highest measured constants, those of Nb₂O₅, SrTa₂O₆, LaLuO₃ and a bismuth borate.", "electronic_dielectric_constant": 2.38, "static_dielectric_constant": 5.52, "mean_born_charges_e": {"Ge": 3.18, "Na": 1.11, "O": -1.61, "Si": 3.13}}, "run_times": ["r²SCAN+rVV10 relaxation, perturbation theory with a field and Allen–Feldman sums in our DFT code (102 atoms): 525 s on 16 vCPUs (AMD EPYC)."]}